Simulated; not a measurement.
{"formula": "PbBiO2I", "space_group": "Cmcm", "property": "refractive index and optical absorption", "method": {"name": "r²SCAN by independent particles, moved to HSE06's gap, without excitons, local fields, phonons or spin–orbit coupling", "program": "dft", "known_error": "In our tests on 54 crystals with direct gaps over 1.2 eV, it missed the refractive index measured below the gap by 3% on average, while Abbe numbers were about a quarter too high, and absorption near the edge was often only half the measured."}, "notes": ["If p, d or f levels of Pb, Bi and I form a band edge, spin–orbit coupling mixes them, which can brighten a weak or forbidden transition, though not one that parity forbids.", "The onsets share the error of HSE06's gap. In our tests on ten halides of Tl or Pb, HSE06 without spin–orbit coupling missed the measured gap by 0.3 eV on average, either way.", "In our tests on five halides of Tl or Pb, HSE06's gap with the coupling was 0.4 to 1.0 eV narrower than the measured one.", "The remaining notes are on the crystal's structure and ground state.", "With spin–orbit coupling a gap in r²SCAN is usually too narrow, so it needn't be nearer the real one than the gap without."], "caution": "Some of these results are doubtful; see the notes after them.", "values": {"refractive_index_at_long_wavelengths": 2.45, "electronic_permittivity": 6.0, "refractive_index_at_589_nm": 2.59, "refractive_index_at_589_nm_by_polarisation": {"along a": 2.63, "along b": 2.5, "along c": 2.64}, "birefringence_at_long_wavelengths": 0.123, "birefringence_at_589_nm": 0.148, "abbe_number": 14, "onset_of_direct_absorption_at_1_per_μm_eV": 3.42, "onset_above_band_gap_eV": 0.59, "onset_of_direct_absorption_at_10_per_μm_eV": 3.75, "direct_absorption_at_589_nm_per_μm": 0, "efficiency_of_an_ideal_solar_cell_0.5_μm_thick_by_direct_absorption_percent": 1.3}, "structure": {"cell": {"a": 5.813, "b": 13.719, "c": 5.733}, "sites": [["Pb", "4c", 0, 0.0933, 0.25], ["Bi", "4c", 0, 0.4221, 0.25], ["O", "8e", 0.2665, 0, 0], ["I", "4c", 0, 0.7547, 0.25]], "relaxed_in": "r²SCAN", "starting_structure": "a calculated one from the Alexandria database"}, "ground_state": {"method": "r²SCAN", "program": "dft", "energy_above_hull_meV_per_atom": 0, "magnetic_order": "none"}, "notes_on_the_results": {"notes": ["Every transition is moved up by 0.49 eV, which makes the least direct gap 3.36 eV, as in HSE06. The band gap in HSE06 is 2.84 eV, and without phonons nothing is absorbed between the two.", "The transition across r²SCAN's least direct gap, at Γ, is weak: its Kane energy 2|p|²/m is 0.76 eV, as a mean over polarisations (0.00 along a, 2.3 along b and 0.00 along c). The first transition at that point whose mean Kane energy is 1 eV or more lies 0.08 eV higher.", "The polarisations' onsets lie close together: their spread, from where one reaches 1 per μm to where all do, is 0.06 eV.", "Up to 10 eV, the mean ε₂, smoothed by 0.1 eV, has a peak of 12 at 5.7 eV.", "Sunlight (AM1.5G) offers 2.8 mA/cm² above the band gap of 2.84 eV, of which a film 500 nm thick on a mirror, with no reflection at its front, absorbs 0.6 by direct transitions. With only the radiative loss of a perfect absorber with that gap, a film's efficiency would be 1.3%. With so indirect a gap a real film also absorbs with a phonon's help, as silicon does, and could be far more efficient.", "Spin–orbit coupling, which is left out, narrows the least direct gap by 0.53 eV, and may move the onsets by as much. A solar cell's efficiency could be far from this one.", "The remaining notes are on the crystal's structure and ground state.", "Without spin–orbit coupling, a wide gap in r²SCAN of an oxide of Bi is typically within about 10% of the measured edge of absorption."]}, "run_times": {"this_property": ["HSE06 single point with band energies (10 atoms, 36 k-points, bands at 7 k-points): 11 s on 16 vCPUs (AMD EPYC).", "r²SCAN single point with independent-particle optics (10 atoms, 72 k-points, 36-point k-mesh for the optics, 101 bands, k·p interpolation between the k-points): 84 s on 4 vCPUs (Intel Xeon).", "r²SCAN single point with independent-particle optics (10 atoms, 72 k-points, 1 k-point for the optics, 20 empty bands): 25 s on 4 vCPUs (Intel Xeon).", "Together these used 10 vCPU-minutes."]}}